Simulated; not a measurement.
{"formula": "Cs2PaU2S6", "space_group": "C2/m", "property": "effective masses", "method": {"name": "r²SCAN+rVV10 without spin–orbit coupling or phonons, as the bare bands' conductivity masses, averaged over each edge's carriers at 300 K", "program": "The DFT code and BoltzTraP2 26.3.1", "known_error": "We have no test on magnets or on bands as narrow as its holes', whose masses depend strongly on the functional, and whose real carriers often hop as small polarons."}, "notes": ["A carrier's mass is the harmonic mean over directions.", "The distance to the next band is the least at one k-point, among the states within 0.1 eV of the edge.", "A density-of-states mass is that of one band with both spins which would hold as many carriers.", "The moments are held in their order, which a real crystal may have lost at 300 K. Another order, even of nearly the same energy, can halve or double a heavy mass.", "Values are capped at 50 mₑ. A heavier mass is only rough, and the interpolation's noise can make it far too light.", "In reality an actinide's 5f bands are much changed by spin–orbit coupling and by correlation, which are left out, so the figures for any edge that is made of them are only a rough guide.", "Coordinates of k are in the reciprocal axes of the conventional cell.", "The remaining notes are on the crystal's structure and ground state.", "Few compounds of Pa have been made, so a missing competing phase is likelier than usual.", "A partly filled 5f shell has several states in r²SCAN, and a calculation can end in one that is up to 0.1 eV per atom above the lowest, with another gap and another ranking of the magnetic orders.", "The ground state's moments on protactinium and uranium are the spins alone, without the orbital moments that spin–orbit coupling brings. The real moments on protactinium and uranium, and their order, may be quite different, or they may vanish.", "r²SCAN puts the filled 5f levels of protactinium and uranium too high and the empty ones too low, so the real gap may be much wider than r²SCAN's.", "The ground state's two gaps alone don't show whether spin–orbit coupling has inverted the bands.", "With spin–orbit coupling a gap in r²SCAN+rVV10 is usually too narrow, unless the bands are inverted, so it needn't be nearer the real one than the gap without.", "r²SCAN+rVV10 can choose the wrong magnetic order, or give one to a crystal that really has none."], "caution": "Some of these results are doubtful; see the notes after them.", "structure": {"cell": {"a": 7.07, "b": 12.209, "c": 8.559, "beta": 105.98}, "sites": [["Cs", "4g", 0, 0.1681, 0], ["Pa", "2c", 0, 0, 0.5], ["U", "4h", 0, 0.3343, 0.5], ["S", "4i", 0.2641, 0, 0.3166], ["S", "8j", 0.224, 0.164, 0.6824]], "relaxed_in": "r²SCAN+rVV10", "starting_structure": "a calculated one from the Alexandria database"}, "values": {"electron_mass_mₑ": 0.75, "electron_masses_by_direction_mₑ": {"along b": 0.55, "at 2° from the normal to the bc plane": 0.72, "at 2° from c": 1.3}, "electron_density_of_states_mass_mₑ": 0.79, "effective_density_of_conduction_states_at_300_K_per_cm3": 1.8e+19, "conduction_bottom_at": "zone-boundary point k = (0, 1, 0)", "distance_to_the_next_conduction_band_of_its_spin_eV": 0.18, "distance_to_the_conduction_bottom_of_the_other_spin_eV": 0.44, "hole_mass_mₑ": 13, "hole_masses_by_direction_mₑ": {"along a": 9.2, "along b": 9.3, "normal to the ab plane": "over 50"}, "hole_density_of_states_mass_mₑ": 11, "effective_density_of_valence_states_at_300_K_per_cm3": 9.1e+20, "valence_top_at": "near k = (0.34, 1, −0.18)", "distance_to_the_next_valence_band_of_its_spin_eV": 0.0, "distance_to_the_valence_top_of_the_other_spin_eV": 2.67}, "ground_state": {"method": "r²SCAN+rVV10", "program": "dft", "energy_above_hull_meV_per_atom": 22, "magnetic_order": "ferromagnetic", "kind_of_order_is_decided_in_this_method": false}, "notes_on_the_results": {"notes": ["Spin–orbit coupling, which is left out, takes much of r²SCAN+rVV10's gap, so the real masses may be far from these, and even several times lighter.", "Holes, whose edge lies at a point near k = (0.34, 1, −0.18): 9.16 mₑ along a, 9.33 along b and 130 normal to the ab plane, with a harmonic mean of 13.4. Their density-of-states mass, that of one band with both spins which would hold as many carriers as all their valleys do, is 11.0 mₑ. At the edge's own wavevector, the next band of its spin lies 0.11 eV lower. Among the states within 0.1 eV of the edge, that vertical distance falls to zero. The other spin's edge lies about 2.67 eV lower.", "HSE06 puts the valence top at zone-boundary point k = (0, 1, 0), so the holes' masses may differ from these.", "The gap of these bands, 0.23 eV, is well under HSE06's, 0.85, so their edges may be other states than the real ones, or have other shapes.", "The remaining notes are on the crystal's structure and ground state.", "The magnetic order is undecided, since the lowest states are too close to rank with confidence.", "The gap depends on the order: in r²SCAN+rVV10 and on the same k-points, another state, with opposed spins and no net moment, has a gap that is 0.09 eV wider."]}, "run_times": {"this_property": ["r²SCAN+rVV10 single point with band energies, 6 runs (11 atoms, 108 k-points, spin-polarised): from 39 s (bands at 55 k-points) to 2.6 min (bands at 320 k-points) on 16 vCPUs, summing to 9.8 min.", "BoltzTraP2, band interpolation and Boltzmann transport (11 atoms, 11 bands, 563 irreducible k-points): 9 s on 4 vCPUs (AMD EPYC).", "Together these used 2.6 vCPU-hours."]}}